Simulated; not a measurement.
{"formula": "Hf5Fe3", "space_group": "P4/mmm", "property": "magnetic ordering temperature, exchange couplings and magnons", "method": {"name": "r²SCAN linear response, with a classical Monte Carlo", "program": "The DFT code and UppASD 6.0.2"}, "notes": ["The spins are turned slightly, with all the electrons free to relax, and the energy is mapped on E = −Σ J e·e over pairs of unit vectors, so a positive J favours parallel spins.", "The Curie–Weiss temperature is much rougher than an ordering temperature, and can have the wrong sign where couplings compete.", "A coupling's neighbours are the number of such pairs that an atom of its first site has, on average.", "An element's sites are numbered as they come in the structure.", "The values leave out spin–orbit coupling.", "The remaining notes are on the crystal's structure and ground state.", "r²SCAN puts the magnetic metals Cr, Fe and Co too low in energy beside many of their compounds, so one that has been made can seem unstable, most of all where that element is among its competing phases.", "r²SCAN can give a metal moments that are too large, or that the real one lacks, and can choose the wrong order."], "caution": "Some of these results are doubtful; see the notes after them.", "structure": {"cell": {"a": 3.179, "c": 13.815}, "sites": [["Hf", "1a", 0, 0, 0], ["Hf", "2g", 0, 0, 0.224], ["Hf", "2h", 0.5, 0.5, 0.3878], ["Fe", "1b", 0, 0, 0.5], ["Fe", "2h", 0.5, 0.5, 0.1157]], "relaxed_in": "r²SCAN", "starting_structure": "a calculated one from the Alexandria database"}, "values": {"curie_temperature_K": 642, "mean_field_temperature_K": 778, "curie_weiss_temperature_K": 774, "model_keeps_the_order": true, "magnon_bandwidth_meV": 455, "spin_wave_stiffness_meV_Å2": 1340, "exchange_stiffness_pJ_per_m": 15, "mean_spins_with_what_they_induce_μB": {"Fe1": 1.75, "Fe2": 1.06}, "chief_couplings": [{"pair": "Fe1–Fe1", "distance_Å": 3.18, "neighbours": 4, "J_meV": 27.7}, {"pair": "Fe1–Fe1", "distance_Å": 6.36, "neighbours": 4, "J_meV": 8.2}, {"pair": "Fe2–Fe2", "distance_Å": 3.18, "neighbours": 4, "J_meV": 21.9}, {"pair": "Fe2–Fe2", "distance_Å": 3.2, "neighbours": 1, "J_meV": 16.4}, {"pair": "Fe2–Fe2", "distance_Å": 5.52, "neighbours": 4, "J_meV": -3.5}, {"pair": "Fe2–Fe2", "distance_Å": 6.36, "neighbours": 4, "J_meV": 7.9}, {"pair": "Fe1–Fe2", "distance_Å": 7.31, "neighbours": 16, "J_meV": 1.9}]}, "ground_state": {"method": "r²SCAN", "program": "dft", "energy_above_hull_meV_per_atom": 93, "magnetic_order": "ferromagnetic"}, "notes_on_the_results": {"notes": ["In this calculation it is a metal. The moments on Hf1 (0.57 μB) and Hf3 (0.11 μB) count as induced, and not as spins. Induced moments are by Hirshfeld's partitioning.", "All of one atom's couplings add up to: Fe1 +236, Fe2 +166 meV. The model fades them out between 12 and 24 Å, and each sum is of the faded ones, though the chief couplings are given whole. Couplings that aren't listed change these sums markedly.", "In the model this order is stable against every small turn, so no spiral, canting or other order lies lower.", "Pairs with the small moments of Fe2 carry 75% of the couplings. Such moments change their size as they turn, which the model leaves out, so the temperatures are rough.", "The magnons are from linear spin-wave theory without anisotropy. Their stiffness is the geometric mean of three principal values that run from 880 to 1600 meV Å². The higher magnons would be broadened by the electrons' spin flips.", "The response is on a k-mesh of 648 points, with a smearing of 0.1 eV.", "A metal's distant couplings converge slowly. In our test on 142 metals of up to 16 atoms, by the force theorem, a k-mesh 1.5 times as fine, with the couplings faded out by 36 Å, changed the mean-field temperature by a median 1%. It changed those stiffnesses and magnon speeds that we would give as values by a median 3%, and one in ten by over 14%, and it reversed the order's stability against small turns in 9 of the metals."]}, "run_times": {"this_property": ["r²SCAN single point (8 atoms, 98 k-points, spin-polarised, light settings): 21 s on 4 vCPUs (Intel Xeon).", "r²SCAN single point with exchange couplings (8 atoms, 648 k-points, spin-polarised): 13 min on 16 vCPUs (Intel Xeon).", "UppASD, classical Heisenberg Monte Carlo temperature scan with the model's ground state and spin waves (3 spins and 1,862 couplings per cell, supercells of some thousands of spins): 5.6 min on 4 vCPUs (AMD EPYC).", "Together these used 3.8 vCPU-hours."]}}